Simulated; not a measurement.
{"formula": "Y2Sn", "space_group": "Pnma", "property": "Bader charges", "method": {"name": "r²SCAN, with Bader's analysis of the density", "program": "our DFT code", "known_error": "In our tests on over 100 crystals, our DFT code's and VASP's mean charges of an element differed by 0.01 e in the median, and by about 0.3 e at most, in perchlorates, where our DFT code's match a calculation with all the electrons."}, "notes": ["Sites are numbered by element in the order of the structure's list, and are given only where an element's atoms differ by 0.05 e or more.", "A Bader charge is not an oxidation state: in a salt it's usually smaller, and in an alloy it also counts how the atoms share the space.", "Our own script averages the atoms' charges, and gives any maximum of the density on a bond between two like atoms of a non-metal or metalloid to those atoms.", "Electrons between the atoms, as in an electride, count as an atom's unless the density has a maximum there.", "The values leave out spin–orbit coupling."], "structure": {"cell": {"a": 6.841, "b": 4.822, "c": 10.302}, "sites": [["Y", "4c", 0.0708, 0.25, 0.2073], ["Y", "4c", 0.1646, 0.25, 0.5472], ["Sn", "4c", 0.2026, 0.25, 0.868]], "relaxed_in": "r²SCAN", "starting_structure": "a calculated one from the Open Quantum Materials Database"}, "values": {"mean_charges_e": {"Y": 1.14, "Sn": -2.29}, "charges_of_unlike_sites_e": {"Y1": 1.04, "Y2": 1.25}, "mean_basin_volumes_Å3": {"Y": 21.2, "Sn": 42.5}}, "ground_state": {"method": "r²SCAN", "program": "our DFT code", "energy_above_hull_meV_per_atom": 70, "magnetic_order": "none"}, "run_times": {"this_property": ["Our DFT code, r²SCAN single point with Bader charges (12 atoms, 280 k-points): 13 s on 16 vCPUs (AMD EPYC)."]}}